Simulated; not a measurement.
{"formula": "NbPt2Se3", "space_group": "P2_1/m", "property": "optical response and colour of a metal", "method": {"name": "r²SCAN+rVV10", "program": "dft", "known_error": "In our tests on 21 metals, its reflectance near 633 nm missed the measured one by 4 percentage points in the median, but by 19 to 28 in copper, TiN and AuAl₂, and in an earlier test by 38 in VN."}, "notes": ["The spectrum is that of independent particles, without local fields or spin–orbit coupling. The free electrons' damping isn't calculated, but taken as 0.1 eV. The transitions between bands are smeared by 0.1 eV, and their lifetimes, which would smooth peaks and dips, are left out.", "A reflectance is a flat surface's at normal incidence, and the colour is that of its mirror reflection in daylight. They and ε are means over polarisations. The film is free-standing and has that mean ε, and the sunlight is AM1.5G. The sphere is far smaller than the wavelength, and a value for a range is a mean over photon energy. The dip is the lowest clear local minimum from 390 to 750 nm, and its place is only rough.", "Local fields would change ε most for light polarised perpendicular to its layers.", "The lowest plasmon is taken as the first energy at which ε₁ rises through zero with an ε₂ under 2, or under 5 if that zero is sharp. The strongest peak of energy loss can lie far higher. Over 8 eV ε₁ often grazes zero, so the plasmon can be many eV wide, and another zero could have counted. Its energy hasn't been tested against measurement."], "caution": "The crystal's structure or ground state is in some doubt; see the notes after the results.", "values": {"unscreened_plasma_energy_of_free_electrons_eV": 2.39, "least_unscreened_plasma_energy_over_polarisations_eV": 1.14, "polarisation_of_plasmon_and_onset": "in the direction in which the crystal conducts best", "lowest_plasmon_eV": 19.31, "interband_onset_eV": null, "reflectance_percent": {"450 nm": 42, "550 nm": 43, "633 nm": 40, "650 nm": 39}, "permittivity_at_633_nm": {"ε1": 11, "ε2": 12}, "dip_in_reflectance": {"wavelength_nm": 740, "reflectance_percent": 38}, "interband_ε2": {"0.5 eV": 15, "0.75 eV": 16, "1 eV": 18, "1.25 eV": 14, "1.5 eV": 11, "2 eV": 12, "3 eV": 13, "5 eV": 7.8}, "colour_CIELAB": {"L*": 71, "a*": -4, "b*": 0, "C*": 4}, "sunlight_absorbed_by_an_opaque_piece_percent": 57, "daylight_through_a_10_nm_film_percent": 29, "width_of_hyperbolic_range_eV": 0.04, "absorption_of_a_small_sphere_in_water_um2_per_um3": {"400 to 700 nm": 11, "700 to 1350 nm": 5.4}, "mean_interband_ε2_from_800_to_2500_nm": 15}, "structure": {"cell": {"a": 7.271, "b": 3.604, "c": 10.689, "beta": 112.65}, "sites": [["Pt", "2e", 0.067, 0.25, 0.4341], ["Pt", "2e", 0.499, 0.25, 0.092], ["Nb", "2e", 0.2671, 0.25, 0.7033], ["Se", "2e", 0.6424, 0.25, 0.8167], ["Se", "2e", 0.6739, 0.25, 0.4792], ["Se", "2e", 0.8809, 0.25, 0.1766]], "relaxed_in": "r²SCAN+rVV10", "starting_structure": "a guess, made by putting other elements into a structure that a learned potential had relaxed, and scaling its cell"}, "ground_state": {"method": "r²SCAN+rVV10", "program": "dft", "energy_above_hull_meV_per_atom": 216, "magnetic_order": "none"}, "notes_on_the_results": {"notes": ["The free electrons' plasma energy is 2.39 eV (3.3 along b, 2.3 at 50° from c and 1.1 at 27° from a). The plasmon is given for light polarised in the direction in which the crystal conducts best. That polarisation's ε₁ first rises through zero at 0.68 eV, but with an ε₂ of 22 that is too damped to count as a plasmon. The lowest zero that is sharp, or has little loss, is the plasmon at 19.31 eV.", "Up to 8 eV, the mean ε₂ of the transitions between bands has local peaks of 18 at 1.0 eV and 16 at 2.4 eV. For light polarised in the direction in which the crystal conducts best, the ε₂ of the transitions between bands is already over 1 at 0.3 eV, the lowest energy that is looked at, so no onset is given. A clear window, in which it stays under 1 just above the plasmon, is looked for only where the plasmon lies under 5 eV.", "At 633 nm, depending on the polarisation, the reflectance runs from 33 to 43%, a contrast of 10 points.", "The absorption of a small sphere of it in water has no strong, clear peak between 0.5 and 5 eV, but rises to 52 μm² per μm³ by 5 eV. The sphere's plasmon needs ε₁ near −3.5 and a small ε₂.", "From 4.08 eV to 5.95 eV, ε₁ is negative for one polarisation and positive for another, and that is the widest of several such stretches. But to count as hyperbolic it has to be larger in size than ε₂ in both, and no such range is 0.05 eV wide. Within that stretch it comes nearest at 4.44 eV, where ε is −1.9 + 9.0i at 50° from c and 4.9 + 7.9i at 27° from a.", "The remaining notes are on the crystal's structure and ground state.", "The crystal's relaxation moved far from the starting structure."]}, "run_times": {"this_property": ["r²SCAN+rVV10 single point with independent-particle optics (12 atoms, 240 k-points, 120-point k-mesh for the optics, 202 bands, k·p interpolation between the k-points): 2.9 min on 16 vCPUs (Intel Xeon)."]}}